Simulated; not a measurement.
{"property": "XPS core-level shifts at a defect", "host": "monoclinic ZrO₂", "formula": "ZrO2", "space_group": "P2_1/c", "defect": "Cl on a site of O next to a vacancy of Zr", "symbol": "Cl_O–v_Zr(-1)", "charge": -1, "series": ["Core-level shifts of Cl in monoclinic ZrO₂", "Core-level shifts of the host's atoms around a guest on a site of O next to a vacancy of Zr in monoclinic ZrO₂"], "method": "Every value is calculated by DFT, and not measured, in the plane-wave PAW program VASP 6.6.1. The cell has 144 sites, on a lattice from r²SCAN in our DFT code, with one mean-value k-point, a cutoff of 410 eV and the PAW files Cl_GW, O and Zr_sv. The start is the lowest state of this charge in an earlier search of many sites, shapes and spins, in r²SCAN and HSE06. Its relaxation is in the meta-GGA r²SCAN, as a closed shell. That state's bonds, charges and core levels are used to choose at most three atoms, within 5.5 Å of the defect. On that structure, r²SCAN, the screened hybrid HSE06 and the GGA PBEsol give each one's binding energy as the difference of two total energies (ΔSCF), without and with a whole core hole. Its electron leaves the cell, the valence electrons relax, and the atoms and the other core electrons are held. The hole has no spin, and there is no spin–orbit coupling. Such an energy holds a constant of the PAW file, so only its shift is given, from a reference in the same supercell. Our own code aligns each cell with the perfect one by its far atoms' core levels, and takes out the potential of a charged defect's images, as Kumagai and Oba's point charges (Phys. Rev. B 89, 195205) in the crystal's calculated static permittivity. Bader charges are from critic2, with the smooth valence density summed in the whole density's basins, so they can differ from all-electron ones. The warm-ups start from neutral atoms' density, which in a charged cell draws a harmless warning from VASP's mixer (BRMIX).", "definitions": "A positive shift is to a higher binding energy. It's that between two peaks of one sample, with one Fermi level, in the limit of few defects. A defect that moves the Fermi level also moves all the peaks together, which isn't counted. A charged defect's own potential is counted, with no screening by free carriers or by a nearby defect of the other sign. The initial-state part is from the Kohn–Sham core level in the ground state, and the screening part is the rest, which is negative where the electrons screen the hole better than at the reference. The final state is the one that an SCF with a closed shell reached, and there are no satellites, widths or intensities. Few atoms lie beside a dilute defect, so a shift doesn't show that its peak could be seen. A small v is a vacancy.", "lab_check": "This method missed its lab check, whose mark was a mean miss of 25%. On 36 shifts of a host's atom with one or two known bonds changed, r²SCAN's mean miss was 0.63 eV, or 56% of the measured shifts' mean size (59% in HSE06 and 52% in PBEsol). Of the 34 that were measured at 0.3 eV or more, it gave 33 the right sign and 1 almost no shift, but it gave the smaller shift of Si–H in silicon the wrong sign. All are lines of O, C, Si, Ge or As, so no metal's line was checked, and none was measured at a lone defect in a bulk crystal. They are of the same bond at a surface, at an interface or in a film, where its strain, screening and charge differ. Our shift was too large in 13 of the 14 where our defect was charged (mostly O–H), and too small in 15 of the 22 where it was neutral. On 6 shifts between two forms of a guest, mostly in heavily doped or implanted samples, r²SCAN's mean miss was 2.55 eV (89%), with every sign right. Most of that miss is from two shifts in SiO₂ between forms of opposite charge, which it made about 2.5 times too large.", "known_error": "In our tests in r²SCAN, a cell about twice as large moved 35 shifts at 16 charged defects by a mean 0.02 eV (1.5% of their mean size) and at most 0.08, and 12 shifts at 6 neutral ones by a mean 0.04 eV (6%) and at most 0.15, at a deep defect in silicon. A cutoff of 600 eV with harder PAW files for the light elements moved 20 shifts by a mean 0.01 eV (0.7%). Like atoms' core levels in the perfect cells differ by up to 0.04 eV, and mostly by under 0.01, so a shift of under 0.1 eV means little. Searching 61 defects again, with three times the random moves, found a lower state at 7 of their 183 stable charges (4%).", "lines": [{"line": "Cl 2p", "atom": "Cl1", "which": "the defect's own Cl", "neighbours_in_r²SCAN": "1 O at 1.67 Å and 2 Zr at 2.94 to 3.25 Å", "Bader_charge_in_r²SCAN_e": 0.16, "against": "the line of Cl_O(+1) in the same crystal", "shift_eV": {"r²SCAN": 0.76, "HSE06": 0.87, "PBEsol": 0.67}, "agreement_between_methods": "The three methods agree on the sign. They span 0.20 eV, or 26% of their mean size.", "parts_in_r²SCAN_eV": {"initial_state": 0.92, "screening": -0.16}, "alignment_and_images_included_in_r²SCAN_eV": -0.49, "reference_sites_in_r²SCAN": [{"neighbours": "5 Zr at 2.43 to 3.29 Å and 9 O at 2.64 to 3.04 Å", "Bader_charge_e": -0.68}]}, {"line": "O 1s", "atom": "O2", "which": "the O whose bonds the defect changes most, or one of several such, which is on or near a site of its own, 1.7 Å from the nearest part of the defect", "neighbours_in_r²SCAN": "1 Cl at 1.67 Å and 2 Zr at 2.17 to 2.36 Å", "Bader_charge_in_r²SCAN_e": -0.92, "against": "the line of O on the same kind of site in the perfect crystal", "shift_eV": {"r²SCAN": 2.06, "HSE06": 2.23, "PBEsol": 1.85}, "shift_from_the_mean_line_of_all_its_sites_eV": {"r²SCAN": 1.83, "HSE06": 1.98, "PBEsol": 1.62}, "agreement_between_methods": "The three methods agree on the sign. They span 0.38 eV, or 19% of their mean size.", "parts_in_r²SCAN_eV": {"initial_state": 2.0, "screening": 0.06}, "alignment_and_images_included_in_r²SCAN_eV": -0.27, "reference_sites_in_r²SCAN": [{"share": 0.5, "neighbours": "4 Zr at 2.15 to 2.27 Å", "Bader_charge_e": -1.36, "shift_from_the_mean_eV": 0.22}, {"is_this_atom's": true, "share": 0.5, "neighbours": "3 Zr at 2.05 to 2.16 Å", "Bader_charge_e": -1.3, "shift_from_the_mean_eV": -0.22}]}, {"line": "Zr 3d", "atom": "Zr5", "which": "the Zr whose bonds the defect changes most, or one of several such, which is on or near a site of its own, 2.3 Å from the nearest part of the defect", "neighbours_in_r²SCAN": "6 O at 1.94 to 2.26 Å and 1 Cl at 2.94 Å", "Bader_charge_in_r²SCAN_e": 2.6, "against": "the line of Zr in the perfect crystal", "shift_eV": {"r²SCAN": -0.27, "HSE06": -0.26, "PBEsol": -0.28}, "agreement_between_methods": "The three methods agree on the sign. They span 0.02 eV, or 7% of their mean size.", "parts_in_r²SCAN_eV": {"initial_state": -0.23, "screening": -0.04}, "alignment_and_images_included_in_r²SCAN_eV": -0.26, "reference_sites_in_r²SCAN": [{"neighbours": "7 O at 2.05 to 2.27 Å", "Bader_charge_e": 2.66}]}], "structure_in_r²SCAN": {"shape": "One Cl lies between the sites, with 1 O at 1.67 Å and 2 Zr at 2.94 to 3.25 Å. A 3-fold site of O is empty, 1.29 Å from the Cl. A 7-fold site of Zr is empty, 1.18 Å from the Cl. The two empty sites are 2.07 Å apart. The empty site of O is of kind 2 of 2, which has 3 Zr at 2.05 to 2.16 Å in the perfect crystal.", "largest_force_eV_per_Å": 0.03, "triplet_above_the_closed_shell_at_this_structure_and_k_point_eV": 2.72, "nearest_and_most_shifted_atoms": {"columns": "atom, x, y and z (Å from the defect's middle), Bader charge (e), and initial-state shift (eV; Cl 2p, O 1s and Zr 3d) from its own site in the perfect crystal, or for one of the defect's own atoms from its reference", "rows": ["Cl1 0.174 0.276 -0.310 +0.16 +0.92", "O2 0.242 1.928 -0.520 -0.92 +2.00", "O3 2.826 -1.148 1.100 -1.40 +0.15", "Zr4 2.063 -2.353 -0.528 +2.61 +0.13", "Zr5 1.462 0.083 2.326 +2.60 -0.23", "O6 -1.728 -1.227 -1.571 -1.27 -0.82", "O7 -2.683 1.646 1.159 -1.30 -0.89", "O8 -2.154 -1.278 1.276 -1.28 -0.73", "O9 -2.156 1.565 -1.762 -1.29 -0.68", "O10 -0.218 1.045 2.325 -1.23 -0.67", "O11 0.194 -3.119 -0.581 -1.31 +0.09", "O12 0.391 -1.604 2.824 -1.31 -0.16", "O13 1.261 -1.617 -2.374 -1.31 -0.07", "O14 2.587 1.559 1.035 -1.36 +0.03", "O15 0.666 1.057 -3.299 -1.30 -0.10", "O16 3.563 -1.076 -1.438 -1.36 -0.07", "Zr17 -1.421 2.570 2.658 +2.64 -0.51", "O18 -4.064 -1.451 -2.291 -1.29 -0.42"]}, "references": {"Cl_O(+1)": "One Cl lies 0.68 Å from a 3-fold site of O, with 3 Zr at 2.43 to 2.63 Å and 9 O at 2.64 to 3.04 Å. The site of O that holds Cl is of kind 2 of 2, which has 3 Zr at 2.05 to 2.16 Å in the perfect crystal."}, "primitive_cell_Å": ["5.1534 0.0000 -0.0098", "0.0000 5.2249 0.0000", "-0.8617 0.0000 5.2606"], "supercell_matrix": [[-1, -2, -1], [1, -2, 1], [-2, 1, 1]], "nearest_image_Å": 12.5}, "run_times": ["r²SCAN relaxation in VASP, with core levels and a triplet's single point, 2 runs (143 to 144 atoms): 2,804 to 3,986 s each on 16 vCPUs (AMD EPYC).", "r²SCAN relaxation of the perfect cell in VASP, with core levels and Bader charges (144 atoms): 405 s on 16 vCPUs (AMD EPYC).", "r²SCAN single point in VASP, and its Bader charges in critic2, 3 runs (143 to 144 atoms): 189 to 341 s each on 16 vCPUs (AMD EPYC).", "r²SCAN single points without a core hole and with each, in VASP, from a semilocal warm-up, 4 runs (143 to 144 atoms): 319 to 806 s each on 16 vCPUs (AMD EPYC, Intel Xeon).", "HSE06 single point without a core hole, in VASP, from a semilocal warm-up, 3 runs (143 to 144 atoms): 642 to 1,351 s each on 16 vCPUs (AMD EPYC, Intel Xeon).", "HSE06 single point with a core hole, in VASP, from a semilocal warm-up, 7 runs (143 to 144 atoms): 1,077 to 1,559 s each on 16 vCPUs (AMD EPYC, Intel Xeon).", "PBEsol single points without a core hole and with each, in VASP, from a semilocal warm-up, 4 runs (143 to 144 atoms): 167 to 555 s each on 16 vCPUs (AMD EPYC).", "PBEsol single point without a core hole, in VASP, from a semilocal warm-up (144 atoms): 140 s on 16 vCPUs (AMD EPYC)."]}